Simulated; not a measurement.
{"property": "migration barrier of a dopant or an impurity", "host": "TiSi2", "host_structure": "C54", "guest": "Re", "defect": "Re on a site of Ti, paired with a vacancy of Ti", "definition": "The highest point of the lowest path that was found on which the guest can travel without end in at least one direction, counted from the defect's lowest form (a form is a relaxed local minimum). As for diffusion in equilibrium, the path needn't pass through that form, though a guest that starts there has to get out of it first. Only paths on which the vacancy stays within 4.9 Å of the guest's site count, so the path has any way that the vacancy needs round the guest as well as their exchange. At most one host atom may be on a site of another element, and it has to stay near the guest. It leaves out the energy to form the vacancy.", "method": "Plane-wave PAW DFT in our DFT code, on the host's r²SCAN lattice, with the supercell fixed and all atoms free. Forms were relaxed from many starts and joined by climbing-image elastic bands, in r²SCAN at 420 eV, in 96 sites with 2×2×2 k-points. In all it took 44 relaxations and 68 bands in r²SCAN. r²SCAN's barrier is from single points on the deciding structures, at 520 eV with 4×4×4 k-points. It has no spin polarisation. There is no zero-point, thermal, spin–orbit or added dispersion term.", "known_errors": "r²SCAN missed 10 measured activation energies of solutes in Cu and Al by 0.23 eV on average (at worst 0.56 too low). No other host was checked. The search can miss a lower form or path. A second one, with other random starts and twice the effort, moved 3 of 97 barriers by over 0.1 eV. VASP, on the same structures, came within 0.02 eV of 18 r²SCAN barriers of closed-shell defects in hosts with a gap, on average, and 0.11 at worst.", "doubts": ["Some of these results are doubtful; see the notes after them."], "migration_barrier_eV": {"r2SCAN": 5.16}, "r2SCAN_barrier_is_for_travel": "in all three dimensions", "highest_hop_in_which_the_guest_moves": {"top_over_the_lowest_form_eV": {"r2SCAN": 5.16}, "top_over_its_own_lower_end_in_r2SCAN_as_relaxed_eV": 5.1}, "directions": {"about": "These are r²SCAN's as relaxed, and those by extent count from form A. Directions and planes are in the conventional cell, and stand for their equivalents, which together may span more dimensions than one path does. All but the lowest had a lighter search, and so are upper bounds.", "r2SCAN_barriers_by_extent_of_travel_eV": {"in all three dimensions": 5.1}}, "path": {"about": "Structures and energies here are r²SCAN's as relaxed, before the final single points, and energies count from form A. A letter stands for all of a form's copies by symmetry, and a hop may be taken either way. Up to five of the lowest forms are listed, with those on the path. Other atoms than those named may lie well off their sites.", "forms": {"A": {"r2SCAN_energy_eV": 0.0, "is": "Re on a site of Ti, with a site of Ti empty 3.2 Å from its own. Nearest to the guest are 10 Si at 2.51 to 2.75 Å."}, "B": {"r2SCAN_energy_eV": 0.18, "is": "Re on a site of Ti, with a site of Ti empty 4.9 Å from its own. Nearest to the guest are 10 Si at 2.53 to 2.77 Å."}, "C": {"r2SCAN_energy_eV": 0.22, "is": "Re on a site of Ti, with a site of Ti empty 4.8 Å from its own. Nearest to the guest are 10 Si at 2.53 to 2.76 Å."}, "D": {"r2SCAN_energy_eV": 0.27, "is": "Re on a site of Ti, with a site of Ti empty 4.8 Å from its own. Nearest to the guest are 10 Si at 2.54 to 2.78 Å."}, "E": {"r2SCAN_energy_eV": 0.47, "is": "Re on a site of Ti, with a site of Ti empty 4.7 Å from its own. Nearest to the guest are 10 Si at 2.54 to 2.92 Å."}}, "hops": [{"hop": 1, "between": ["A", "C"], "largest_moves": "Ti by 3.2 Å", "r2SCAN_energies_along_it_eV": [0.0, 0.67, 2.31, 3.29, 4.02, 3.87, 3.36, 2.18, 0.61, 0.22]}, {"hop": 2, "between": ["E", "C"], "largest_moves": "Ti by 3.3 Å", "r2SCAN_energies_along_it_eV": [0.47, 0.89, 2.14, 3.13, 4.1, 3.76, 2.77, 1.19, 0.55, 0.22]}, {"hop": 3, "between": ["E", "D"], "largest_moves": "Ti by 3.3 Å", "r2SCAN_energies_along_it_eV": [0.47, 0.89, 2.17, 3.19, 4.14, 3.79, 2.82, 1.26, 0.5, 0.27]}, {"hop": 4, "between": ["A", "A"], "largest_moves": "Re by 3.3 Å", "r2SCAN_energies_along_it_eV": [0.0, 1.23, 3.61, 5.1, 5.03, 4.91, 4.74, 3.52, 1.22, 0.0], "is_the_highest": true}], "a_sequence_of_hops_that_repeats": [1, 2, 3, 3, 2, 1, 4], "at_the_highest_saddle": "Nearest to the guest are 3 Si at 2.29 to 2.42 Å and 4 Si at 2.62 to 2.72 Å."}, "r2SCAN_as_relaxed_by_sites_in_the_supercell_eV": {"96": 5.1}, "structures": {"about": "The cells are the host's r²SCAN ones. The atoms are those within 4.5 Å of the guest, in Å from it, as r²SCAN relaxed them. The saddle needn't lie beside the lowest form.", "space_group": "Fddd (70)", "conventional_cell_ang": [[4.78, 0.0, 0.0], [0.0, 8.231, 0.0], [0.0, 0.0, 8.519]], "supercell_ang": [[0.0, 8.231, -8.519], [0.0, -8.231, -8.519], [-9.56, 8.231, 0.0]], "lowest_form": ["Re 0.00 0.00 0.00", "Si 1.19 0.73 2.09", "Si 1.16 -0.76 -2.11", "Si -1.23 -0.77 2.07", "Si -1.21 0.74 -2.13", "Si -0.11 -2.68 -0.12", "Si 2.38 -1.35 0.00", "Si 2.39 1.34 -0.04", "Si -2.40 1.32 0.00", "Si -2.33 -1.45 -0.12", "Si -0.02 2.75 -0.02", "Ti 1.16 -2.08 2.09", "Ti 1.17 2.05 -2.15", "Ti -1.21 2.06 2.12", "Si 1.18 3.37 2.10", "Si -1.19 -3.38 2.10", "Si -1.21 3.35 -2.16", "Si 1.16 -3.41 -2.17", "Si 3.56 -0.72 2.11", "Si 3.55 0.69 -2.15", "Si -3.59 0.70 2.11", "Si -3.59 -0.74 -2.17", "Si -0.13 -1.44 -4.18", "Si -0.02 1.31 4.24", "Si -0.01 -1.35 4.23", "Si -0.02 1.31 -4.27"], "highest_saddle": ["Re 0.00 0.00 0.00", "Si -1.42 -1.75 0.44", "Si 0.07 1.41 -1.86", "Si -1.37 1.81 0.85", "Si 0.19 -0.49 2.57", "Si 2.23 -0.45 -1.34", "Si 1.08 -2.42 0.56", "Si -2.20 -0.47 -1.54", "Si 1.22 3.02 0.66", "Ti -3.44 0.16 0.66", "Ti -2.31 2.24 -1.45", "Ti 0.07 2.23 2.80", "Ti 2.42 2.30 -1.48", "Si 2.41 0.77 2.75", "Si -2.38 0.88 2.85", "Ti -1.12 0.23 -3.69", "Si 3.67 -1.12 0.73", "Si 1.17 -1.22 -3.54", "Si 3.64 1.54 0.65", "Si 0.05 3.75 -1.43", "Ti -2.36 -1.87 2.81", "Si 0.04 -3.16 2.76", "Ti 2.45 -1.93 2.81", "Si -2.30 -3.26 -1.43", "Si 2.38 -3.21 -1.48", "Si 1.35 1.51 -3.76", "Ti -1.16 -4.12 0.70", "Si -1.04 -2.50 -3.50"]}, "notes_on_the_results": {"doubts": ["In r²SCAN the search met a form with two or more host atoms on other elements' sites, 1.6 eV under the path's top. It doesn't follow such forms, and a path through them could be lower."]}, "warnings_in_any_run_including_those_set_aside": {"cutoff_below_recommended": "The cutoff of 420 eV is below the recommended 500 eV.", "neb_electronic_states": "The barrier may be based on energies from two different electronic states.", "neb_end_point": "The last end point is at least 3.796 eV higher than another geometry on the same side of the energy maximum, so the barrier from this end point is underestimated."}, "run_times": ["a stretch of the search, which is many r²SCAN relaxations and elastic bands, in our DFT code, 6 runs (95 atoms): 1,736 to 7,013 s each on 16 vCPUs (AMD EPYC).", "r²SCAN single point, at the higher cutoff and on the finer mesh, in our DFT code, 6 runs (95 atoms): 134 to 192 s each on 16 vCPUs (AMD EPYC)."]}